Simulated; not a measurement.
{"formula": "BaLa3Ir", "space_group": "C2/m", "property": "magnetic ground state among collinear orders", "method": {"name": "r²SCAN", "program": "dft", "known_error": "On metals with no moment on V to Ni or in an f shell in our tests, it told rightly whether a magnet has a net moment or is an antiferromagnet in 4 of 7, gave moments to 7 of 18 that have no magnetic order, and made weak magnets' moments several times too large. Its competing phases and elements may have used any of our builds. Put on one zero, their energies agreed within 0.13 meV per atom in nine of ten, but about one magnetic run in fifty ended in another state."}, "notes": ["The moments are spins alone, and a site's is that within a sphere whose radius is about 0.4 of its atom's shortest bond.", "A label such as La2 counts that element's sites, in the structure's order.", "The values leave out spin–orbit coupling.", "r²SCAN can give a metal moments that are too large, or that the real one lacks, and can choose the wrong order."], "caution": "Some of these results are doubtful; see the notes after them.", "structure": {"cell": {"a": 13.38, "b": 5.885, "c": 11.572, "beta": 117.01}, "sites": [["Ba", "4i", 0.1194, 0, 0.4307], ["La", "4i", 0.1404, 0, 0.9456], ["La", "4i", 0.3725, 0, 0.3131], ["La", "4i", 0.3823, 0, 0.8279], ["Ir", "4i", 0.3834, 0, 0.0779]], "relaxed_in": "r²SCAN", "starting_structure": "a calculated one from the Alexandria database"}, "values": {"magnetic_order": "antiferromagnetic", "kind_of_order_is_decided_in_this_method": true, "net_moment_μB_per_formula_unit": 0.0, "site_moments_μB": {"Ba": [0.03, -0.03], "La2": [0.06, -0.06]}, "list_of_orders": [{"order": "spins opposed in all of the La2–La2 pairs at 4.09 Å and half at 7.08 Å", "energy_meV_per_magnetic_atom": -47}, {"order": "spins opposed in none of the La2–La2 pairs at 4.09 Å, 1/5 of the Ba–La2 pairs at 4.16 Å and all of the La2–La2 pairs at 7.08 Å", "energy_meV_per_magnetic_atom": -21}, {"order": "spins opposed in none of the La2–La2 pairs at 4.09 Å, 2/5 of the Ba–La2 pairs at 4.16 Å and half of the La2–La2 pairs at 7.08 Å (0.2 μB on La)", "energy_meV_per_magnetic_atom": -19.3}, {"order": "parallel spins (0.2 μB on Ba)", "energy_meV_per_magnetic_atom": 0}]}, "ground_state": {"method": "r²SCAN", "program": "dft", "energy_above_hull_meV_per_atom": 58}, "notes_on_the_results": {"notes": ["By their coarse meshes of k-points, the list's energies can be several meV off.", "Spins are opposed in all of the La2–La2 pairs at 4.12 Å and in all at 5.89 Å. The spins form (110) layers 1.4 to 3.9 Å apart, two up and two down.", "This is the lowest state found from 13 collinear starts. The list's distances and energies, per magnetic atom, are from rougher runs with fewer k-points, on the structure relaxed from parallel spins. The order that ends lowest has all of La2–La2 at 4.09 Å, 3/5 of Ba–La2 at 4.16 Å and half of La2–La2 at 7.08 Å opposed. With the two compared states relaxed and with the full k-points, this state lies 52 meV per magnetic atom below parallel spins. Most of the moment lies outside the spheres of the atoms that count as magnetic, so these energies aren't couplings between those atoms' spins. The list leaves out further states, from −14.0 up. The atoms that count as magnetic here are 1/3 of the La.", "In its magnetic order, a distortion shifts atoms by up to 0.03 Å, which is averaged out in the structure that is given."]}}